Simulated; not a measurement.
{"formula": "ScAsO3", "space_group": "C2/c", "property": "relaxed structure and formation energy", "method": {"name": "r²SCAN", "program": "dft", "known_error": "On oxides and halides in our tests, it missed measured formation enthalpies by 0.07 eV per atom and volumes by 1% on average. Its competing phases and elements may have used any of our builds. Put on one zero, their energies agreed within 0.13 meV per atom in nine of ten, but about one magnetic run in fifty ended in another state."}, "notes": ["A learned potential took the relaxation's first steps, and DFT finished it. No distortion of lower symmetry was looked for, except any that an order of spins or orbitals brings, so the crystal may be unstable against one.", "The hull is built from a list of measured and predicted phases of these elements, in the same method. Most of those were relaxed by a learned potential and then loosely by DFT, which in a few left the potential's cell as it was.", "In our tests the cohesive energies of 22 transition metals missed by 0.4 eV per atom on average, and a compound carries its elements' errors in proportion.", "A label such as Sc1 counts that element's sites, in the structure's order.", "The formation energy is relative to hcp Sc (ferromagnetic in r²SCAN, unlike the real metal; the moments lower that metal by about 40 meV per Sc atom), black As (not its usual form) and O₂ molecules.", "The gap in r²SCAN is typically 20 to 30% too narrow, by our tests."], "structure": {"cell": {"a": 9.754, "b": 5.909, "c": 9.91, "beta": 106.75}, "sites": [["Sc", "4c", 0.25, 0.25, 0], ["Sc", "4e", 0, 0.2393, 0.25], ["As", "8f", 0.1546, 0.3842, 0.656], ["O", "8f", 0.089, 0.334, 0.0922], ["O", "8f", 0.1563, 0.4682, 0.8297], ["O", "8f", 0.1682, 0.0322, 0.3554]], "relaxed_in": "r²SCAN", "before_relaxation": {"source": "a guess, made by putting other elements into another crystal's structure, and relaxing or resizing it with learned potentials", "space_group": "C2/c", "cell": {"a": 9.771, "b": 5.827, "c": 9.952, "beta": 106.8}, "sites": [["Sc", "4c", 0.25, 0.25, 0], ["Sc", "4e", 0, 0.2421, 0.25], ["As", "8f", 0.155, 0.3809, 0.6557], ["O", "8f", 0.0895, 0.3339, 0.0921], ["O", "8f", 0.1551, 0.4665, 0.8283], ["O", "8f", 0.1686, 0.0339, 0.3567]]}}, "values": {"formation_energy_eV_per_atom": -2.529, "energy_above_hull_meV_per_atom": 34, "cohesive_energy_eV_per_atom": 5.61, "band_gap_eV": 4.07, "gap_is_direct": true, "least_direct_gap_eV": 4.07, "density_g_per_cm3": 4.08, "volume_Å3_per_atom": 13.67, "magnetic_order": "none", "dimensions_of_bonding": 3, "is_polar": false, "nearest_neighbours_Å": {"As–O": 1.79, "Sc–O": 2.07}, "neighbours": {"Sc1": "6 O (2 at 2.09, 2 at 2.11 and 2 at 2.19 Å) [ScO₆ octahedron, angles 73 to 107°]", "Sc2": "6 O (4 at 2.07 and 2 at 2.29 Å) [ScO₆ octahedron, uneven bonds, angles 71 to 108°]", "As": "3 O (1 at 1.79 and 2 at 1.83 Å) [AsO₃ trigonal pyramid]", "O1": "1 As at 1.83 Å and 2 Sc at 2.07 and 2.09 Å", "O2": "1 As at 1.79 Å and 2 Sc at 2.11 and 2.29 Å", "O3": "1 As at 1.83 Å and 2 Sc at 2.07 and 2.19 Å"}, "shortest_distances_of_other_pairs_Å": {"Sc–Sc": 3.95}, "lowest_mixture_of_other_formulas": [{"formula": "Sc3As5O12", "space_group": "P1", "share_of_atoms": 0.8, "formation_energy_eV_per_atom": -2.239, "structure_is_by_analogy": true}, {"formula": "Sc2O3", "space_group": "Ia-3", "share_of_atoms": 0.2, "formation_energy_eV_per_atom": -3.857, "structure_is_from": "the Materials Project"}], "energy_above_that_mixture_meV_per_atom": 34}, "notes_on_the_results": {"notes": ["Through its 6 O, each Sc shares edges with 2 As, and corners with 6 Sc (Sc–O–Sc 143 to 150°) and 2 As. Through its 3 O, As shares edges with 2 Sc, and corners with 2 Sc.", "Another structure of this formula, one from Alexandria in space group R3m, lies 5 meV per atom below the crystal. That structure has a formation energy of −2.534 eV per atom and 14.6 Å³ per atom, and is listed with 5 atoms in its primitive cell. On its own mesh of k-points, that structure's gap is 4.7 eV in r²SCAN.", "The relaxed crystal is itself among the listed phases, one built by analogy.", "No moments survive from a start with parallel spins.", "The band gap is direct, at the zone-boundary point k = (1, 0, 0). The valence bands are as high at a point near k = (1, 0.2, 0), to within 0.01 eV. Here k is in the reciprocal axes of the conventional cell."]}, "run_times": {"relaxation_and_ground_state": ["The learned potential PET-MAD, first guess at the structure, which DFT may not use (20 atoms): 14 s on 4 vCPUs (AMD EPYC).", "r²SCAN single point (20 atoms, 32 k-points, spin-polarised): 22 s on 4 vCPUs (AMD EPYC).", "r²SCAN single point (20 atoms, 192 k-points): 11 s on 16 vCPUs (AMD EPYC).", "r²SCAN relaxation (20 atoms, 32 k-points, 6 steps): 9 s on 16 vCPUs (AMD EPYC).", "r²SCAN single point with band energies, 2 runs (20 atoms, 32 k-points): 11 s (bands at 52 k-points) and 12 s (bands at 88 k-points) on 16 vCPUs (AMD EPYC).", "r²SCAN single point with band energies (20 atoms, 32 k-points, bands at 30 k-points): 20 s on 4 vCPUs (AMD EPYC).", "Together these used 15 vCPU-minutes."]}}